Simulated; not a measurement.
{"formula": "UTeF", "space_group": "P-6m2", "property": "band gap", "method": {"name": "HSE06, without phonons or spin–orbit coupling", "program": "dft", "known_error": "We have no test on such magnets, and in our tests on four magnetic dioxides of actinides HSE06 missed the measured gap by 0.3 eV on average."}, "notes": ["HSE06 with spin–orbit coupling isn't set up here for magnets.", "Spin–orbit coupling, which is left out, splits a partly filled f shell, and may change this gap markedly.", "The remaining notes are on the crystal's structure and ground state.", "A partly filled 5f shell has several states in r²SCAN, and a calculation can end in one that is up to 0.1 eV per atom above the lowest, with another gap and another ranking of the magnetic orders. In our tests, r²SCAN's volumes for metals with moments on uranium ran from 4% too small to 7% too large.", "DFT can miss strong correlation in the 5f bands of uranium, so the real states at the Fermi level may be quite different.", "Without a U, r²SCAN can turn an insulating oxide or halide with moments into a metal.", "r²SCAN can give a metal moments that are too large, or that the real one lacks, and can choose the wrong order."], "caution": "Some of these results are doubtful; see the notes after them.", "structure": {"cell": {"a": 4.287, "c": 4.412}, "sites": [["U", "1a", 0, 0, 0], ["Te", "1d", "1/3", "2/3", 0.5], ["F", "1e", "2/3", "1/3", 0]], "relaxed_in": "r²SCAN", "starting_structure": "a calculated one from the Alexandria database"}, "values": {"band_gap_eV": 0.34, "gap_type": null, "least_direct_gap_eV": null, "band_gap_with_spin_orbit_eV": null}, "ground_state": {"method": "r²SCAN", "program": "dft", "energy_above_hull_meV_per_atom": 0, "band_gap_eV": 0.0, "band_gap_with_spin_orbit_eV": 0.0, "magnetic_order": "ferromagnetic", "kind_of_order_is_decided_in_this_method": false}, "notes_on_the_results": {"notes": ["Whether the gap is direct is left open, since the calculated cell, of 12 atoms, is nearly 4 copies of a smaller one, whose bands it folds together.", "HSE06's state is the lower of two that were found with the d or f orbitals filled differently, by 6 meV per atom.", "The remaining notes are on the crystal's structure and ground state.", "The ground state's moments on uranium are the spins alone, without the orbital moments that spin–orbit coupling brings. The real moments on uranium, and their order, may be quite different, and in many such metals they vanish.", "A distortion to a lower symmetry strains the crystal by up to 0.3% and shifts atoms by up to 0.04 Å, which is averaged out in the structure that is given.", "Spin–orbit coupling takes the ground state's density of states at the Fermi level from 0.05 to 0.20 per eV per atom."]}, "run_times": {"this_property": ["HSE06 single point with band energies (12 atoms, 72 k-points, bands at 10 k-points, spin-polarised): 35 min on 16 vCPUs (Intel Xeon).", "HSE06 single point with band energies, 3 runs (12 atoms, 72 k-points, spin-polarised): from 15 min to 24 min (both of those: bands at 8 k-points) on 32 vCPUs, summing to 55 min.", "PBEsol+U single point, 2 runs (12 atoms, 8 k-points, spin-polarised): 14 s to 1.8 min each on 4 vCPUs.", "PBEsol+U search for the lowest filling of the orbitals (12 atoms, 8 k-points, spin-polarised, light settings): 3.9 min on 4 vCPUs (Intel Xeon).", "Together these used 39 vCPU-hours."]}}